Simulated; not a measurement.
{"formula": "B4C", "space_group": "P1", "property": "band gap", "method": {"name": "HSE06, without phonons or spin–orbit coupling", "program": "dft", "known_error": "In our tests HSE06 closed several narrow gaps, of up to 0.3 eV, and an optical one of 0.75 eV. A zero can also be false where the real crystal has a lower symmetry."}, "notes": ["The remaining notes are on the crystal's structure and ground state.", "r²SCAN can give a metal moments that are too large, or that the real one lacks, and can choose the wrong order."], "caution": "The crystal's structure or ground state is in some doubt; see the notes after the results.", "structure": {"cell": {"a": 5.1, "b": 5.1, "c": 22.317, "alpha": 92.89, "beta": 94.82, "gamma": 114.35}, "sites": [["B", "1a", 0, 0, 0], ["B", "1a", 0.0005, 0.0874, 0.2379], ["B", "1a", 0.0348, 0.7551, 0.4599], ["B", "1a", 0.0541, 0.7188, 0.9605], ["B", "1a", 0.0544, 0.8056, 0.199], ["B", "1a", 0.0598, 0.1357, 0.8661], ["B", "1a", 0.0964, 0.7565, 0.0408], ["B", "1a", 0.1036, 0.955, 0.395], ["B", "1a", 0.1089, 0.2864, 0.3962], ["B", "1a", 0.1613, 0.4477, 0.7581], ["B", "1a", 0.1807, 0.4823, 0.3317], ["B", "1a", 0.1851, 0.4127, 0.5968], ["B", "1a", 0.1959, 0.0699, 0.9327], ["B", "1a", 0.2039, 0.4829, 0.8387], ["B", "1a", 0.2373, 0.1294, 0.5574], ["B", "1a", 0.245, 0.5517, 0.4635], ["B", "1a", 0.2611, 0.1342, 0.0639], ["B", "1a", 0.2824, 0.167, 0.6377], ["B", "1a", 0.3317, 0.3316, 0.0002], ["B", "1a", 0.338, 0.6643, 0.001], ["B", "1a", 0.3449, 0.8595, 0.3548], ["B", "1a", 0.3786, 0.4806, 0.5298], ["B", "1a", 0.386, 0.8115, 0.1971], ["B", "1a", 0.3867, 0.9006, 0.4353], ["B", "1a", 0.4032, 0.8627, 0.936], ["B", "1a", 0.442, 0.5303, 0.1576], ["B", "1a", 0.4415, 0.6189, 0.3961], ["B", "1a", 0.447, 0.5465, 0.6611], ["B", "1a", 0.4817, 0.5686, 0.2379], ["B", "1a", 0.5216, 0.0619, 0.5974], ["B", "1a", 0.5728, 0.2383, 0.9605], ["B", "1a", 0.5738, 0.2105, 0.7984], ["B", "1a", 0.5844, 0.8762, 0.1293], ["B", "1a", 0.5871, 0.2732, 0.5329], ["B", "1a", 0.6158, 0.2757, 0.0408], ["B", "1a", 0.6388, 0.9312, 0.7583], ["B", "1a", 0.6472, 0.9451, 0.2611], ["B", "1a", 0.6569, 0.338, 0.6639], ["B", "1a", 0.668, 0.9943, 0.0008], ["B", "1a", 0.6814, 0.9661, 0.8386], ["B", "1a", 0.7169, 0.1423, 0.1971], ["B", "1a", 0.7247, 0.4759, 0.199], ["B", "1a", 0.7534, 0.6514, 0.5573], ["B", "1a", 0.7712, 0.6224, 0.3948], ["B", "1a", 0.7837, 0.2793, 0.7319], ["B", "1a", 0.7958, 0.6702, 0.1348], ["B", "1a", 0.799, 0.6897, 0.6379], ["B", "1a", 0.8268, 0.3413, 0.3548], ["B", "1a", 0.8489, 0.3413, 0.8629], ["B", "1a", 0.8526, 0.4065, 0.5975], ["B", "1a", 0.866, 0.3806, 0.4353], ["B", "1a", 0.9185, 0.5416, 0.7983], ["B", "1a", 0.9258, 0.8751, 0.7991], ["B", "1a", 0.9585, 0.0468, 0.1576], ["B", "1a", 0.9705, 0.6877, 0.3269], ["B", "1a", 0.9949, 0.0723, 0.7348], ["C", "1a", 0.0495, 0.9587, 0.6735], ["C", "1a", 0.2003, 0.2547, 0.1238], ["C", "1a", 0.2448, 0.3596, 0.2732], ["C", "1a", 0.2453, 0.2063, 0.7988], ["C", "1a", 0.3949, 0.6623, 0.7224], ["C", "1a", 0.4503, 0.753, 0.8739], ["C", "1a", 0.4617, 0.9337, 0.0642], ["C", "1a", 0.5172, 0.733, 0.597], ["C", "1a", 0.5876, 0.065, 0.3213], ["C", "1a", 0.6292, 0.172, 0.4696], ["C", "1a", 0.8102, 0.4474, 0.926], ["C", "1a", 0.8474, 0.746, 0.2621], ["C", "1a", 0.8637, 0.5442, 0.0766], ["C", "1a", 0.9903, 0.8614, 0.5222]], "relaxed_in": "r²SCAN", "starting_structure": "a calculated one from the Alexandria database"}, "values": {"band_gap_eV": 0.0, "sizes_of_the_largest_moments_within_atomic_spheres_μB": {"C": 0.15}}, "measured": ["Measured on B4C (R-3m): band gap 2.09 eV (optical measurements).", "Measured on B4C (rhombohedral, R-3m): band gap 2.1 eV (298 K, listed as direct).", "Measured on B4C (icosahedral, R-3m): band gap 2.0 eV."], "ground_state": {"method": "r²SCAN", "program": "dft", "energy_above_hull_meV_per_atom": 103, "band_gap_eV": 0.0, "magnetic_order": "ferromagnetic", "kind_of_order_is_decided_in_this_method": false}, "notes_on_the_results": {"notes": ["Neither spin has a gap at the Fermi level in HSE06.", "The remaining notes are on the crystal's structure and ground state.", "The crystal lies 103 meV per atom above another structure of this formula, one from the Materials Project in space group Cm.", "The magnetic order is undecided, since a rougher run with opposed spins, which are slight within the atomic spheres, ended near or below parallel spins and wasn't followed up."]}, "run_times": {"this_property": ["HSE06 single point with band energies (70 atoms, 30 k-points, bands at 15 k-points, spin-polarised): 52 min on 32 vCPUs (AMD EPYC)."]}}